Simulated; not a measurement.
{"formula": "La2AgAuSi2", "space_group": "P-6m2", "property": "optical response and colour of a metal", "method": {"name": "r²SCAN", "program": "dft", "known_error": "In our tests on 21 metals, its reflectance near 633 nm missed the measured one by 4 percentage points in the median, but by 19 to 28 in copper, TiN and AuAl₂, and in an earlier test by 38 in VN."}, "notes": ["The spectrum is that of independent particles, without local fields or spin–orbit coupling. The free electrons' damping isn't calculated, but taken as 0.1 eV. The transitions between bands are smeared by 0.1 eV, and their lifetimes, which would smooth peaks and dips, are left out.", "A reflectance is a flat surface's at normal incidence, and the colour is that of its mirror reflection in daylight. They and ε are means over polarisations. The film is free-standing and has that mean ε, and the sunlight is AM1.5G. The sphere is far smaller than the wavelength, and a value for a range is a mean over photon energy.", "r²SCAN misplaces the f levels of La, so the transitions from or to them are unreliable.", "The lowest plasmon is taken as the first energy at which ε₁ rises through zero with an ε₂ under 2, or under 5 if that zero is sharp. The strongest peak of energy loss can lie far higher. Over 8 eV ε₁ often grazes zero, so the plasmon can be many eV wide, and another zero could have counted. Its energy hasn't been tested against measurement."], "values": {"unscreened_plasma_energy_of_free_electrons_eV": 1.92, "least_unscreened_plasma_energy_over_polarisations_eV": 0.92, "polarisation_of_plasmon_and_onset": "across c", "lowest_plasmon_eV": 13.1, "interband_onset_eV": null, "reflectance_percent": {"450 nm": 39, "550 nm": 40, "633 nm": 45, "650 nm": 45}, "permittivity_at_633_nm": {"ε1": 2.0, "ε2": 13}, "interband_ε2": {"0.5 eV": 6.0, "0.75 eV": 9.5, "1 eV": 46, "1.25 eV": 33, "1.5 eV": 24, "2 eV": 13, "3 eV": 12, "5 eV": 8.4}, "colour_CIELAB": {"L*": 70, "a*": 4, "b*": 2, "C*": 5}, "sunlight_absorbed_by_an_opaque_piece_percent": 51, "daylight_through_a_10_nm_film_percent": 36, "width_of_hyperbolic_range_eV": 0.0, "absorption_of_a_small_sphere_in_water_um2_per_um3": {"400 to 700 nm": 17, "700 to 1350 nm": 5.4}, "mean_interband_ε2_from_800_to_2500_nm": 25}, "structure": {"cell": {"a": 4.417, "c": 8.357}, "sites": [["La", "2g", 0, 0, 0.2508], ["Ag", "1c", "1/3", "2/3", 0], ["Au", "1f", "2/3", "1/3", 0.5], ["Si", "1d", "1/3", "2/3", 0.5], ["Si", "1e", "2/3", "1/3", 0]], "relaxed_in": "r²SCAN", "starting_structure": "a calculated one from the Open Quantum Materials Database"}, "ground_state": {"method": "r²SCAN", "program": "dft", "energy_above_hull_meV_per_atom": 4, "magnetic_order": "none"}, "notes_on_the_results": {"notes": ["The free electrons' plasma energy is 1.92 eV (2.3 across c and 0.9 along c). The plasmon is given for light polarised across c, where the crystal conducts best. That polarisation's ε₁ first rises through zero at 0.46 eV, but with an ε₂ of 17 that is too damped to count as a plasmon. The lowest zero that is sharp, or has little loss, is the plasmon at 13.10 eV.", "Up to 8 eV, the mean ε₂ of the transitions between bands has a local peak of 48 at 1.1 eV. For light polarised across c, the ε₂ of the transitions between bands is already over 1 at 0.3 eV, the lowest energy that is looked at, so no onset is given. A clear window, in which it stays under 1 just above the plasmon, is looked for only where the plasmon lies under 5 eV.", "At 633 nm, depending on the polarisation, it reflects 43% across c and 47% along c, a contrast of 3 points by the unrounded values.", "The absorption of a small sphere of it in water has no strong, clear peak between 0.5 and 5 eV, but rises to 51 μm² per μm³ by 5 eV. The sphere's plasmon needs ε₁ near −3.5 and a small ε₂.", "From 7.17 eV to 7.78 eV, ε₁ is negative for one polarisation and positive for another, and that is the widest of several such stretches. But to count as hyperbolic it has to be larger in size than ε₂ in both, and no such range is 0.05 eV wide. Within that stretch it comes nearest at 7.52 eV, where ε is −2.0 + 4.2i across c and 1.1 + 3.6i along c.", "The remaining notes are on the crystal's structure and ground state.", "The crystal's relaxation began in space group P3m1 with 6 atoms in the primitive cell, and ended within 0.03 Å of the higher symmetry of space group P-6m2."]}, "run_times": {"this_property": ["r²SCAN single point with independent-particle optics (6 atoms, 576 k-points, 64 empty bands, k·p interpolation between the k-points): 16 min on 4 vCPUs (AMD EPYC)."]}}